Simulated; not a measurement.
{"formula": "Sc6PdSi2", "space_group": "P-62m", "property": "plasma frequency and Fermi velocity", "method": {"name": "r²SCAN", "program": "The DFT code and BoltzTraP2 26.3.1", "known_error": "In our tests on 28 metals, its plasma frequencies missed the measured ones by 13% in the median and were mostly too high, most of all in the magnets Fe and FeSn, at 1.7 and 2.6 times the measured."}, "notes": ["BoltzTraP2 interpolated the bands from 108 irreducible k-points. The sums over the Fermi surface are at 300 K, without spin–orbit coupling. The plasma frequency is Drude's, unscreened. All electrons are taken to have one mean free path λ, which isn't calculated. Correlations that make electrons heavier are left out.", "These are the figures of the magnetic order that is given, and can change much with that order.", "The remaining notes are on the crystal's structure and ground state.", "r²SCAN can give a metal moments that are too large, or that the real one lacks, and can choose the wrong order."], "structure": {"cell": {"a": 7.42, "c": 3.869}, "sites": [["Sc", "3f", 0.409, 0, 0], ["Sc", "3g", 0.7409, 0, 0.5], ["Pd", "1a", 0, 0, 0], ["Si", "2d", "1/3", "2/3", 0.5]], "relaxed_in": "r²SCAN", "starting_structure": "a calculated one from the Open Quantum Materials Database"}, "values": {"plasma_frequency_eV": 2.04, "rms_fermi_velocity_1e5_m_per_s": 2.39, "resistivity_times_mean_free_path_1e-16_ohm_m2": 33.3, "lowest_plasma_frequency_eV": 1.14, "highest_plasma_frequency_eV": 3.13, "resistivity_times_mean_free_path_along_best_axis_1e-16_ohm_m2": 15.7, "resistivity_times_mean_free_path_along_worst_axis_1e-16_ohm_m2": 75.5, "spin_polarisation_of_current_percent": 20}, "ground_state": {"method": "r²SCAN", "program": "dft", "energy_above_hull_meV_per_atom": 69, "magnetic_order": "ferromagnetic"}, "notes_on_the_results": {"notes": ["The plasma frequency is 1.14 eV in the ab plane and 3.13 along c, with a root mean square of 2.04.", "The resistivity times λ is 75.5 × 10⁻¹⁶ Ω m² in the ab plane and 15.7 along c, with a harmonic mean of 33.3.", "The mean plasma frequency is 1.57 eV for the majority spin and 1.29 eV for the minority spin, which add in squares. In these sums the two spins have 0.50 and 0.07 states per eV and atom, with root-mean-square velocities of 1.97 and 4.37 × 10⁵ m/s. With one relaxation time, the current's spin polarisation is 20%, in favour of the majority spin."]}, "run_times": {"this_property": ["r²SCAN single point with band energies, 3 runs (9 atoms, 637 k-points, spin-polarised): from 28 s (bands at 56 k-points) to 72 s (bands at 320 k-points) on 16 vCPUs (Intel Xeon), summing to 2.5 min.", "BoltzTraP2, band interpolation and Boltzmann transport, 2 runs (9 atoms, 14 bands): 7 s (56 irreducible k-points) and 7 s (108 irreducible k-points) on 4 vCPUs (AMD EPYC).", "Together these used 42 vCPU-minutes."]}}